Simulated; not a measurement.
{"subject": "3C-SiC with Ge on 0.926% of the C sites (4.5×10²⁰ cm⁻³)", "series": ["Dopants on 0.926% of the C sites of 3C-SiC (4.5×10²⁰ cm⁻³)", "Ge on C in 3C-SiC"], "host": {"name": "3C-SiC", "space_group": "F-43m", "conventional_vectors_ang": {"a": [4.357, 0.0, 0.0], "b": [0.0, 0.0, 4.357], "c": [0.0, -4.357, 0.0]}, "about": "Its lattice was relaxed beforehand in our DFT code, with r²SCAN.", "conduction_edge_at": "X", "valence_edge_at": "Γ"}, "cell": {"about": "One neutral dopant in a periodic cell with the undoped lattice, so the dopants form an ordered array, all of them substitutional, with no pairs, clusters or compensating defects. It doesn't show whether so much can be dissolved, or how much of it would be active in a real sample. In particular, one neutral dopant can't form a negative DX centre by taking another's electron.", "formula": "Si108C107Ge", "nearest_dopants_apart_ang": 13.1, "vectors_ang": [[13.07, 0.0, 0.0], [0.0, 13.07, 0.0], [0.0, 0.0, 13.07]]}, "structure": {"method": "r²SCAN in VASP 6.6.1 (our patched build), on a k-mesh of 3×3×3, through Γ, with our own optimiser. PBEsol first relaxed 6 starts with no symmetry in a cell of 64 atoms: the dopant on its site, with its neighbours moved out or in, with a bond broken in either of two ways, and shaken. r²SCAN then relaxed the lowest few there, each with the symmetry that it nearly had, and the best once more with no symmetry and a bond stretched. The lowest, and up to three others that might be lower at this concentration, were then relaxed in this cell. A form with less symmetry is taken only if it's lower by about 0.03 eV. In r²SCAN, a dopant whose valence differs from the replaced atom's began with a moment, and unless one is given lost it, or was lower without it. A hybrid's own relaxation, which wasn't run, might trap a carrier that this leaves free.", "site": "C site, beside 4 Si", "point_group": "-43m", "keeps_the_site's_symmetry": true, "dopant's_move_ang": 0.0, "bonds_ang": ["Si 2.166", "Si 2.166", "Si 2.166", "Si 2.166"], "the_replaced_atom's_bonds_ang": ["Si 1.887", "Si 1.887", "Si 1.887", "Si 1.887"], "atoms_near_the_dopant_ang": ["Ge 0.000 0.000 0.000", "Si -1.250 -1.250 -1.250", "Si 1.250 1.250 -1.250", "Si 1.250 -1.250 1.250", "Si -1.250 1.250 1.250", "C -0.002 2.239 2.239", "C 0.002 2.239 -2.239", "C 0.002 -2.239 2.239", "C -0.002 -2.239 -2.239", "C 2.239 -0.002 2.239", "C 2.239 0.002 -2.239", "C 2.239 2.239 -0.002", "C 2.239 -2.239 0.002", "C -2.239 0.002 2.239", "C -2.239 -0.002 -2.239", "C -2.239 2.239 0.002", "C -2.239 -2.239 -0.002", "Si -1.092 1.092 -3.279", "Si -1.092 3.279 -1.092", "Si -1.092 -3.279 1.092", "Si -1.092 -1.092 3.279", "Si 1.092 1.092 3.279", "Si 1.092 3.279 1.092", "Si 1.092 -3.279 -1.092", "Si 1.092 -1.092 -3.279", "Si 3.279 1.092 1.092", "Si 3.279 -1.092 -1.092", "Si -3.279 1.092 -1.092", "Si -3.279 -1.092 1.092"]}, "lattice_strain": {"method": "r²SCAN in VASP 6.6.1 (our patched build): the doped cell's stress, less the undoped cell's and corrected for the plane waves' cutoff and the forces left on its atoms, over the host's stiffness. This is the strain that would free the cell, to first order, averaged over the dopant's orientations. It includes the free carriers' own effect. The bands below are at the undoped lattice, and the gap's further change is the undoped host's under this strain, in r²SCAN.", "known_error": "Against measured lattices, for 17 dopants in Si, Ge, diamond, GaAs, GaSb and two oxides, the median error in the strain over the dopants' density was 0.25 Å³, or 9%, with every sign right, which passed our check. In those oxides, Nb's in SrTiO₃ was 1% too large, and Sn's in In₂O₃ 37% too small. It has no layered host.", "mean_linear_strain_percent": 0.249, "linear_strain_over_the_dopants'_density_ang3": 5.56, "gap's_further_change_eV": 0.005}, "bands": {"method": "Each method is a self-consistent run in VASP 6.6.1 (our patched build) on the structure above, with a Gaussian smearing of 0.08 eV and no spin–orbit coupling. Our own script unfolds its orbitals by projecting them on the host's Bloch states. A doped cell's band edge is where most of the weight of the host's edge state has gone, so the dopant's own states may lie in the gap beyond it. Where the dopant splits degenerate states, an edge or valley is the mean of those that fold onto one k-point of the cell. Changes are from the same cell with no dopant, and an edge's own shift is against the mean potential at the cores of the host's atoms beyond the dopant's neighbours. A share on an atom is that of the weight within all the atoms' spheres. Carriers count as free where over half of their orbital (or 35%, if that gives a whole number of them) lies on the host's few states nearest the edge, or nearly all on its nearest dozen, and the edge itself holds some. Two filled orbitals that share one such state evenly count as one. The plane waves reach 430 eV, with the PAW files C_GW, Ge_d_GW and Si_GW. The array folds host states near the conduction edge onto each other, and the dopant's self-consistent potential mixes them. The scattering potential is the root-mean-square matrix element between those that first become nearly level, about 0.00 eV from the edge and 1.44 Å⁻¹ apart, times the cell's volume. Where a second band is nearly level at the same wavevector, the mean includes the element with it too, which may be zero by symmetry. In the Born approximation the rate of scattering between them goes as its square. It isn't a mobility, and says nothing of scattering between other states. It's left out where the dopant mixes them strongly with further levels. Levels are from the doped cell's valence edge, and their ranges are over the k-points that were run. The dopant's own are the states with over a quarter of their weight on it, within the energies that were looked at. For these levels, an edge that isn't well defined is taken as the undoped cell's, aligned by the potential at the cores, or, in a cell with no free carriers or partly filled band, as its lowest empty level, if that is higher.", "known_error": "For 11 isovalent dopants in tetrahedral hosts and In₂O₃, HSE06's change of gap, with the lattice free, always had the measured sign, and a median error of 0.02 eV, or 18% (15 to 34% in the meta-GGAs). It missed our check on the differences between one host's dopants. In our tests on F in ZnO and Al in Si, a cutoff of 620 eV with finer grids moved the meta-GGAs' change of gap, Fermi level and mass by at most 1%. For Al in 54 atoms of Si, a finer k-mesh moved HSE06's by 3%, 1% and under 1%. The array's shape matters. For 147 dopants in two shapes of cell, scaled to one concentration, r²SCAN's change of gap differed by a median of 0.012 eV (28% of it), and for one in ten by over 0.04 eV, or more than its own size.", "r²SCAN, a meta-GGA": {"k_mesh": "4×4×4, shifted off Γ", "spin": "It was run without spin.", "outcome": "It gives no free carriers.", "undoped_gap_eV": 1.72, "conduction_edge": {"shift_eV": -0.008, "weight_kept_percent": 99, "on_the_dopant_percent": 0.9, "split_between": [{"shift_eV": -0.061, "weight_percent": 33}, {"shift_eV": 0.019, "weight_percent": 66}]}, "valence_edge": {"note": "It isn't well defined, since the dopant spreads its weight over levels that lie well apart.", "split_between": [{"shift_eV": -0.114, "weight_percent": 64}, {"shift_eV": 0.305, "weight_percent": 33}]}, "gap_between_the_cell's_filled_and_empty_bands_at_the_k_points_run_eV": 1.355, "conduction_band_at_the_level_that_one_electron_for_each_dopant_would_reach": {"slope_over_the_undoped_band's": 1.0, "at_each_pair_of_k_points": [1.0, 1.0], "with_only_the_seven_nearest_put_down_to_the_array": 1.0, "with_the_array's_own_slowing": 1.0, "weight_kept_percent": 96, "on_the_dopant_percent": 1.0, "mostly_in_its_shell": "s", "on_the_replaced_atom_when_undoped_percent": 0.3}, "scattering_potential_for_electrons_eV_ang3": 59.0, "impurity_bands_in_the_gap": [{"mean_eV": 0.21, "range_eV": [0.14, 0.3], "filled_percent": 100, "on_the_dopant_percent": 22, "on_its_neighbours_percent": 16, "can_hold_electrons": 6}], "energies_looked_at_eV": [-1.2, 5.2]}, "TASK, a meta-GGA made for band gaps": {"k_mesh": "4×4×4, shifted off Γ", "spin": "It was run without spin.", "outcome": "It gives no free carriers.", "undoped_gap_eV": 1.99, "conduction_edge": {"shift_eV": -0.009, "weight_kept_percent": 99, "on_the_dopant_percent": 0.9, "split_between": [{"shift_eV": -0.07, "weight_percent": 33}, {"shift_eV": 0.022, "weight_percent": 66}]}, "valence_edge": {"note": "It isn't well defined, since the dopant spreads its weight over levels that lie well apart.", "split_between": [{"shift_eV": -0.117, "weight_percent": 65}, {"shift_eV": 0.332, "weight_percent": 32}]}, "gap_between_the_cell's_filled_and_empty_bands_at_the_k_points_run_eV": 1.587, "conduction_band_at_the_level_that_one_electron_for_each_dopant_would_reach": {"slope_over_the_undoped_band's": 1.0, "at_each_pair_of_k_points": [1.0, 1.0], "with_only_the_seven_nearest_put_down_to_the_array": 1.0, "with_the_array's_own_slowing": 1.0, "weight_kept_percent": 96, "on_the_dopant_percent": 1.0, "mostly_in_its_shell": "s", "on_the_replaced_atom_when_undoped_percent": 0.3}, "scattering_potential_for_electrons_eV_ang3": 68.0, "impurity_bands_in_the_gap": [{"mean_eV": 0.24, "range_eV": [0.16, 0.33], "filled_percent": 100, "on_the_dopant_percent": 23, "on_its_neighbours_percent": 15, "can_hold_electrons": 6}], "energies_looked_at_eV": [-1.3, 5.5]}, "LAK, a meta-GGA made for gaps and bonding": {"k_mesh": "4×4×4, shifted off Γ", "spin": "It was run without spin.", "outcome": "It gives no free carriers.", "undoped_gap_eV": 2.135, "conduction_edge": {"shift_eV": -0.014, "weight_kept_percent": 99, "on_the_dopant_percent": 0.8, "split_between": [{"shift_eV": -0.077, "weight_percent": 33}, {"shift_eV": 0.017, "weight_percent": 66}]}, "valence_edge": {"note": "It isn't well defined, since the dopant spreads its weight over levels that lie well apart.", "split_between": [{"shift_eV": -0.112, "weight_percent": 66}, {"shift_eV": 0.336, "weight_percent": 31}]}, "gap_between_the_cell's_filled_and_empty_bands_at_the_k_points_run_eV": 1.722, "conduction_band_at_the_level_that_one_electron_for_each_dopant_would_reach": {"slope_over_the_undoped_band's": 1.0, "at_each_pair_of_k_points": [1.0, 1.0], "with_only_the_seven_nearest_put_down_to_the_array": 1.0, "with_the_array's_own_slowing": 1.0, "weight_kept_percent": 95, "on_the_dopant_percent": 1.1, "mostly_in_its_shell": "s", "on_the_replaced_atom_when_undoped_percent": 0.2}, "scattering_potential_for_electrons_eV_ang3": 70.0, "impurity_bands_in_the_gap": [{"mean_eV": 0.25, "range_eV": [0.18, 0.34], "filled_percent": 100, "on_the_dopant_percent": 23, "on_its_neighbours_percent": 17, "can_hold_electrons": 6}], "energies_looked_at_eV": [-1.2, 5.6]}, "no_result": {"HSE06": "It wasn't run in this cell."}, "agreement": "The methods agree on the number of free carriers."}, "run_times": ["PBEsol relaxation of a doped cell in VASP, 6 runs (64 atoms): 110 to 310 s each on 8 vCPUs (AMD EPYC).", "r²SCAN relaxation of a doped cell in VASP (64 atoms): 493 s on 8 vCPUs (AMD EPYC).", "r²SCAN relaxation of a doped cell in VASP (64 atoms): 1,271 s on 16 vCPUs (AMD EPYC).", "r²SCAN relaxation of a doped cell in VASP (216 atoms): 1,401 s on 32 vCPUs (AMD EPYC).", "r²SCAN stress of the doped cell in VASP (216 atoms): 992 s on 32 vCPUs (AMD EPYC).", "r²SCAN stress of the undoped cell in VASP (216 atoms): 1,620 s on 32 vCPUs (AMD EPYC).", "r²SCAN bands of the doped cell in VASP (216 atoms): 1,111 s on 32 vCPUs (AMD EPYC).", "r²SCAN bands of the undoped cell in VASP (216 atoms): 1,321 s on 32 vCPUs (AMD EPYC).", "TASK bands of the doped cell in VASP (216 atoms): 1,576 s on 32 vCPUs (AMD EPYC).", "TASK bands of the undoped cell in VASP (216 atoms): 814 s on 32 vCPUs (AMD EPYC).", "LAK bands of the doped cell in VASP (216 atoms): 1,204 s on 32 vCPUs (AMD EPYC).", "LAK bands of the undoped cell in VASP (216 atoms): 1,505 s on 32 vCPUs (AMD EPYC)."]}